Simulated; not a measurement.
{"formula": "Pd5Te", "space_group": "C2/m", "property": "vacancy", "of": {"defect": "Pd vacancy", "site": ["Pd", "4i", 0.3336, 0, 0.8524], "charge": 0}, "method": {"name": "r²SCAN supercell, relaxed in a fixed cell", "program": "our DFT code", "known_error": "In 25 pure metals the vacancy's energy was 0.3 eV from the measured one on average and up to 1.1 eV off; no alloy or metallic compound was checked, and of magnetic compounds only two oxides, whose O vacancies were 0.3 and 0.9 eV too high."}, "notes": ["It is in a supercell of 48 atoms that repeats every 9.8 Å.", "In the compound the chemical potential of Pd is at most its element's, and wherever it is lower, the vacancy costs less by as much.", "An element's sites are numbered in the order in which the structure lists them.", "The values leave out spin–orbit coupling."], "values": {"formation_energy_with_its_atom_put_in_its_element_eV": 0.71, "the_same_with_no_atom_moved_eV": 0.79, "element_as": "fcc Pd (space group Fm-3m, ferromagnetic in r²SCAN, unlike the real metal; the moments lower that metal by about 10 meV per Pd atom)", "change_of_net_moment_muB": 0.0}, "structure": {"cell": {"a": 5.703, "b": 7.963, "c": 8.637, "beta": 96.82}, "sites": [["Pd", "4g", 0, 0.1981, 0], ["Pd", "4i", 0.2578, 0, 0.5137], ["Pd", "4i", 0.3336, 0, 0.8524], ["Pd", "8j", 0.0233, 0.2393, 0.6678], ["Te", "4i", 0.2334, 0, 0.2095]], "relaxed_in": "r²SCAN", "starting_structure": "a calculated one, made by putting other elements into a structure from the Materials Project or the Crystallography Open Database and relaxing it with the learned potential PET-OMat"}, "ground_state": {"method": "r²SCAN", "program": "our DFT code", "energy_above_hull_meV_per_atom": 0, "magnetic_order": "none"}, "notes_on_the_results": {"notes": ["Of the sites that DFT relaxed, the cheapest is Pd3.", "Relaxing moves the nearest atoms: 1 Te by 0.27 Å inwards; 10 Pd by 0.01 Å inwards on average.", "A learned potential (PET-OMat) gave DFT its first guesses, and found no other low minimum by pushing the atoms around this vacancy. Also relaxed: Pd1, 0.04 eV higher (its largest move is Te's 0.10 Å); Pd4, 0.13 eV higher (its largest move is Te's 0.09 Å); Pd2, 0.24 eV higher (its largest move is Te's 0.14 Å). Part of that comparison is only on the relaxation's coarser k-points.", "The remaining notes are on the crystal's structure and ground state.", "An estimate puts this formula's other structure higher. It rests on a stored DFT result in VASP's r²SCAN, shifted by a fit to the scale of our DFT code's r²SCAN. Only the shift depends on a structure that a learned potential relaxed."]}, "run_times": {"this_property": ["The learned potential PET-OMat, relaxations of a supercell with a vacancy (47 atoms, 4 defect positions): 25 s on 16 vCPUs (AMD EPYC).", "Our DFT code, r²SCAN relaxation in a fixed cell, 5 runs (3×3×3 k-mesh, 4 steps): from 60 s to 2.5 min (both of those: 47 atoms) on 16 vCPUs (Intel Xeon), summing to 7.5 min.", "Our DFT code, r²SCAN single point, 11 runs (47 atoms): from 93 s (3×3×3 k-mesh, spin-polarised) to 6.0 min (180 k-points) on 16 vCPUs (Intel Xeon), summing to 33 min.", "Our DFT code, r²SCAN single point, 5 runs: from 10 s (12 atoms, 108 k-points) to 3.2 min (47 atoms, 3×3×3 k-mesh) on 4 vCPUs, summing to 7.6 min.", "Our DFT code, r²SCAN single point (47 atoms, 3×3×3 k-mesh): 4 s on one H100 GPU.", "Together these used 11 vCPU-hours and 4 s of an H100.", "Its runs, timed or not, include those on the perfect crystal, but not any shared ones behind its element's energy."]}}